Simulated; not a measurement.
{"formula": "Li3PaS4", "space_group": "P2/c", "property": "effective masses", "method": {"name": "r²SCAN without spin–orbit coupling or phonons, as the bare bands' conductivity masses, averaged over each edge's carriers at 300 K", "program": "The DFT code and BoltzTraP2 26.3.1"}, "notes": ["A carrier's mass is the harmonic mean over directions.", "The distance to the next band is the least at one k-point, among the states within 0.1 eV of the edge.", "Values are capped at 50 mₑ. A heavier mass is only rough, and the interpolation's noise can make it far too light.", "In reality an actinide's 5f bands are much changed by spin–orbit coupling and by correlation, which are left out, so the figures for any edge that is made of them are only a rough guide.", "Coordinates of k are in the reciprocal axes of the conventional cell.", "The remaining notes are on the crystal's structure and ground state.", "Few compounds of Pa have been made, so a missing competing phase is likelier than usual.", "The gap in r²SCAN is typically 20 to 30% too narrow, by our tests.", "With spin–orbit coupling a gap in r²SCAN is usually too narrow, so it needn't be nearer the real one than the gap without."], "caution": "Some of these results are doubtful; see the notes after them.", "values": {"electron_mass_mₑ": 18, "electron_masses_by_direction_mₑ": {"at 13° from c": 11, "at 13° from the normal to the bc plane": 17, "along b": "over 50"}, "electron_density_of_states_mass_mₑ": 19, "effective_density_of_conduction_states_at_300_K_per_cm3": 2e+21, "conduction_bottom_at": "zone-boundary point k = (0.5, 0.5, 0)", "distance_to_the_next_conduction_band_eV": 0.0, "hole_mass_mₑ": 1.5, "hole_masses_by_direction_mₑ": {"along [101]": 1.0, "along b": 1.1, "at 3° from [10−1]": 9.6}, "hole_density_of_states_mass_mₑ": 3.6, "effective_density_of_valence_states_at_300_K_per_cm3": 1.7e+20, "valence_top_at": "near k = (0.44, 0, −0.53)", "distance_to_the_next_valence_band_eV": 0.0}, "structure": {"cell": {"a": 6.499, "b": 7.621, "c": 6.678, "beta": 110.1}, "sites": [["Li", "2e", 0, 0.0993, 0.25], ["Li", "2e", 0, 0.645, 0.25], ["Li", "2f", 0.5, 0.8833, 0.25], ["Pa", "2f", 0.5, 0.3531, 0.25], ["S", "4g", 0.2465, 0.1246, 0.0083], ["S", "4g", 0.2599, 0.387, 0.5002]], "relaxed_in": "r²SCAN", "starting_structure": "a calculated one from the Alexandria database"}, "ground_state": {"method": "r²SCAN", "program": "dft", "energy_above_hull_meV_per_atom": 0, "magnetic_order": "none"}, "notes_on_the_results": {"notes": ["Electrons, whose edge lies at the zone-boundary point k = (0.5, 0.5, 0): 10.7 mₑ at 13° from c, 17.0 at 13° from the normal to the bc plane and 55 along b, with a harmonic mean of 17.6. Their density-of-states mass, with all bands and valleys, is 18.6 mₑ. At the edge's own wavevector, the next band lies 0.07 eV higher. Among the states within 0.1 eV of the edge, that vertical distance falls to zero.", "HSE06 puts the conduction bottom near k = (0.29, 0, −0.27), so the electrons' masses may differ from these."], "on_the_method": {"known_error": "We have no test on bands as narrow as its electrons', whose masses depend strongly on the functional, and whose real carriers often hop as small polarons."}}, "run_times": {"this_property": ["r²SCAN single point with band energies, 6 runs (16 atoms, 36 k-points): from 7 s (bands at 62 k-points) to 17 s (bands at 320 k-points) on 16 vCPUs (AMD EPYC), summing to 80 s.", "r²SCAN single point with band energies (16 atoms, 36 k-points, bands at 1 k-point): 10 s on 4 vCPUs (Intel Xeon).", "BoltzTraP2, band interpolation and Boltzmann transport (16 atoms, 12 bands, 718 irreducible k-points): 37 s on 4 vCPUs (AMD EPYC).", "Together these used 24 vCPU-minutes."]}}